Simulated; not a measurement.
{"formula": "SrBi2Nb2O9", "space_group": "Cmc2_1", "property": "dielectric response", "method": {"name": "r²SCAN perturbation theory, at 0 K", "program": "dft", "known_error": "In our tests of r²SCAN on salts of Pb or Bi, without spin–orbit coupling, the static permittivity was typically 17% from the measured one and up to 68% (12 crystals), and no electronic permittivity under 10 was compared with a measurement."}, "notes": ["r²SCAN can greatly overstate the polar distortion of a salt of Pb or Bi, and the frequencies and the static permittivity may then be well off.", "The indices and the reflectance, at normal incidence, hold well below the gap and above the vibrations, and the polarisability is by Clausius and Mossotti's relation. A single permittivity is a mean over directions, and the single index and the reflectance follow from the mean electronic permittivity. The principal indices are listed lowest first, and the birefringence is their spread.", "Tensors have x along a and y in the plane of a and b, and a Born tensor is that of the atom at its site's listed position, with a row for each direction of the field. An element's sites are numbered in the structure's order.", "The listed frequencies are harmonic, at Γ and transverse, with each degenerate set given once. Stability away from Γ wasn't calculated.", "The static permittivity is for a cell that keeps its shape, so it leaves out any part from a piezoelectric strain."], "values": {"static_permittivity": 95.6, "electronic_permittivity": 5.43, "ionic_permittivity": 90.2, "refractive_index": 2.33, "principal_refractive_indices": [2.321, 2.326, 2.347], "birefringence": 0.026, "reflectance_below_the_gap": 0.16, "electronic_polarisability_Å3_per_formula_unit": 27.7, "static_permittivity_tensor": [[185, 0, 0], [0, 52.8, 0], [0, 0, 48.8]], "electronic_permittivity_tensor": [[5.41, 0, 0], [0, 5.51, 0], [0, 0, 5.39]], "born_charges_e": [{"site": "Sr", "mean": 2.53, "tensor": [[2.53, 0, 0], [0, 2.57, 0], [0, 0.2, 2.49]]}, {"site": "Bi", "mean": 4.52, "tensor": [[4.1, 0.8, -0.55], [0.4, 4.63, 0.32], [-0.03, 0.45, 4.82]]}, {"site": "Nb", "mean": 7.6, "tensor": [[7.69, -0.52, -0.64], [-0.2, 7.91, -0.29], [-0.33, 0.38, 7.19]]}, {"site": "O1", "mean": -3.15, "tensor": [[-5.4, 0, 0], [0, -2.04, 0.08], [0, -0.02, -2.0]]}, {"site": "O2", "mean": -2.94, "tensor": [[-1.74, -0.27, 0.29], [-0.24, -3.61, 1.89], [0.22, 1.91, -3.48]]}, {"site": "O3", "mean": -3.09, "tensor": [[-1.61, -0.08, 0.13], [-0.03, -4.1, 2.27], [-0.11, 2.27, -3.55]]}, {"site": "O4", "mean": -3.0, "tensor": [[-4.58, 1.13, 1.04], [1.07, -2.13, 0.2], [0.51, 0.34, -2.29]]}, {"site": "O5", "mean": -2.78, "tensor": [[-2.43, -0.37, -0.4], [-0.72, -2.97, -0.16], [-0.32, 0.22, -2.94]]}], "infrared_active_frequencies_cm-1": [39, 44, 50, 73, 76, 81, 94, 99, 121, 124, 130, 139, 141, 144, 152, 152, 158, 162, 167, 179, 180, 207, 209, 224, 224, 228, 231, 243, 251, 264, 272, 272, 276, 306, 309, 309, 325, 326, 329, 351, 359, 362, 410, 419, 426, 433, 442, 449, 456, 487, 513, 566, 569, 589, 619, 626, 635, 643, 736, 783, 885], "permittivity_that_each_adds": [52.0, 3.91, 2.97, 0.49, 0.56, 0.51, 1.47, 0.49, 1.34, 0.1, 1.03, 0.04, 1.01, 0.01, 0.32, 0.0, 1.62, 0.24, 0.09, 0.0, 0.67, 6.85, 1.26, 1.4, 3.74, 1.37, 0.34, 0.0, 0.04, 0.03, 0.2, 0.4, 1.1, 0.04, 0.12, 0.0, 0.15, 0.19, 1.48, 0.12, 0.22, 0.01, 0.0, 0.01, 0.01, 0.0, 0.02, 0.01, 0.15, 0.64, 0.01, 0.65, 0.0, 0.57, 0.04, 0.03, 0.05, 0.0, 0.05, 0.0, 0.0], "other_optical_frequencies_cm-1": [46, 81, 101, 108, 137, 150, 202, 238, 248, 267, 304, 327, 365, 420, 439, 445, 544, 553, 631, 885], "highest_polar_longitudinal_frequency_cm-1": 885}, "measured": ["Measured: static permittivity 125 (ceramic)."], "structure": {"cell": {"a": 24.981, "b": 5.573, "c": 5.591}, "sites": [["Sr", "4a", 0, 0.25, 0], ["Bi", "8b", 0.1998, 0.2188, 0.078], ["Nb", "8b", 0.0835, 0.2504, 0.4966], ["O", "4a", 0, 0.297, 0.4636], ["O", "8b", 0.0675, 0.0188, 0.7378], ["O", "8b", 0.0847, 0.4754, 0.1987], ["O", "8b", 0.1567, 0.1833, 0.4613], ["O", "8b", 0.2501, 0.479, 0.2829]], "relaxed_in": "r²SCAN", "starting_structure": "a calculated one from the Materials Project"}, "ground_state": {"method": "r²SCAN", "program": "dft", "energy_above_hull_meV_per_atom": 0, "magnetic_order": "none"}, "notes_on_the_results": {"notes": ["Of the 90.2 that the ions add to the mean permittivity, 52.0 comes from the vibration at 39 cm⁻¹ (kinetic energy 55% Bi and 32% O). The polar vibrations' mean frequency, weighted by what each adds and taken over inverse squares, is 49 cm⁻¹.", "The lowest optical vibration's kinetic energy is 55% Bi and 32% O, and the highest one's 99% O.", "The remaining notes are on the crystal's structure and ground state.", "Without spin–orbit coupling, a wide gap in r²SCAN of an oxide of Bi is typically within about 10% of the measured edge of absorption."]}, "run_times": {"this_property": ["r²SCAN DFPT Γ-point phonons, permittivity and Born charges with their ground state (28 atoms, 48 k-points, further k-points of its own for the field's response): 3.0 min on 16 vCPUs (AMD EPYC)."]}}